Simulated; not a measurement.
{"formula": "Rb2KGaF6", "space_group": "Fm-3m", "property": "infrared spectrum", "method": {"name": "r²SCAN, from the harmonic vibrations at Γ and the Born charges", "program": "dft", "known_error": "In our tests of r²SCAN on 200 measured infrared and Raman lines of 41 crystals, half of the frequencies were within 1.6% and nine in ten within 7%, soft ones worst, but no intensity was compared with a measurement."}, "notes": ["By symmetry, the optical modes are A1g + Eg + 2T2g, seen in Raman spectra alone; 4T1u, seen in infrared spectra alone; and T1g + T2u, seen in neither.", "Only a few kinds of bond are examined in naming a mode's motion, so it may also stretch others.", "The lines are at their harmonic, transverse frequencies, and a negative one is imaginary. Stability away from Γ wasn't calculated. Intensities are areas, averaged over directions and for a mole of the formula as it's written. A relative one has the largest as 100, and is null where symmetry forbids the line. Only the main shares of the kinetic energy are given.", "The remaining notes are on the crystal's structure and ground state.", "The gap of a halide in r²SCAN is typically 25 to 35% too narrow, by our tests."], "caution": "Some of these results are doubtful; see the notes after them.", "values": {"infrared_active_lines": 4, "strongest_line_cm-1": null, "as_calculated_for_the_unstable_structure": {"strongest_line_cm-1": 492, "its_intensity_km_per_mol": 845, "total_intensity_km_per_mol": 1710, "highest_polar_longitudinal_frequency_cm-1": 540, "lines": [{"frequency_cm-1": -40, "symmetry": "T1g", "relative_intensity": null, "raman_active": false, "kinetic_energy": "F 100%", "motion": "turns GaF₆ groups"}, {"frequency_cm-1": 67, "symmetry": "T2g", "relative_intensity": null, "raman_active": true, "kinetic_energy": "Rb 100%"}, {"frequency_cm-1": 72, "symmetry": "T1u", "relative_intensity": 29, "raman_active": false, "kinetic_energy": "Rb 56%, F 27%"}, {"frequency_cm-1": 157, "symmetry": "T2u", "relative_intensity": null, "raman_active": false, "kinetic_energy": "F 100%", "motion": "bends GaF₆ groups"}, {"frequency_cm-1": 183, "symmetry": "T1u", "relative_intensity": 39, "raman_active": false, "kinetic_energy": "K 76%, F 23%"}, {"frequency_cm-1": 258, "symmetry": "T2g", "relative_intensity": null, "raman_active": true, "kinetic_energy": "F 100%", "motion": "bends GaF₆ groups"}, {"frequency_cm-1": 282, "symmetry": "T1u", "relative_intensity": 34, "raman_active": false, "kinetic_energy": "Ga 49%, F 43%", "motion": "bends GaF₆ groups"}, {"frequency_cm-1": 397, "symmetry": "Eg", "relative_intensity": null, "raman_active": true, "kinetic_energy": "F 100%", "motion": "stretches Ga–F antisymmetrically"}, {"frequency_cm-1": 492, "symmetry": "T1u", "relative_intensity": 100, "raman_active": false, "kinetic_energy": "F 79%, Ga 21%", "motion": "stretches Ga–F antisymmetrically"}, {"frequency_cm-1": 549, "symmetry": "A1g", "relative_intensity": null, "raman_active": true, "kinetic_energy": "F 100%", "motion": "stretches Ga–F symmetrically"}]}}, "structure": {"cell": {"a": 8.79}, "sites": [["Rb", "8c", 0.25, 0.25, 0.25], ["K", "4a", 0, 0, 0], ["Ga", "4b", 0.5, 0.5, 0.5], ["F", "24e", 0.2843, 0, 0]], "relaxed_in": "r²SCAN", "starting_structure": "a calculated one from the Materials Project"}, "ground_state": {"method": "r²SCAN", "program": "dft", "energy_above_hull_meV_per_atom": 0, "magnetic_order": "none"}, "notes_on_the_results": {"notes": ["No line or strength counts as a value, since the structure is unstable.", "The Born charges, as means over directions and each element's atoms, are 1.22 for Rb, 1.22 for K, 2.87 for Ga and −1.09 for F. A line's dipole needn't follow from the mean Born charges, since their principal values run from −1.45 to −0.91 for F. A flat surface's strongest phonon polariton, at which the permittivity is −1, lies at 523 cm⁻¹.", "An imaginary frequency means that in r²SCAN the crystal would distort along that vibration. Moving the atoms along the vibration at 40i cm⁻¹ would lower the space group to I4/m, R-3 or C2/m, or further, depending on how its components are combined."]}, "run_times": {"this_property": ["r²SCAN DFPT Γ-point phonons, permittivity and Born charges with their ground state (10 atoms, 4×4×4 k-mesh, further k-points of its own for the field's response): 30 s on 4 vCPUs (AMD EPYC)."]}}